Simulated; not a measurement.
{"formula": "Ba2Ir3O8", "space_group": "C2/m", "property": "band gap", "method": {"name": "HSE06, without phonons or spin–orbit coupling", "program": "The DFT code (and the DFT code for the ground state's spin–orbit coupling)", "known_error": "We have no test on such magnets, and in our tests on 44 magnetic insulators of 3d metals HSE06 missed the measured gap by 0.7 eV on average."}, "notes": ["Whether the gap is direct is judged in the zone of the magnetic cell, which is twice as large as the crystal's primitive cell and folds its bands.", "In our tests on eight semiconductors of Ru or Ir, HSE06's gaps were 0.3 eV wider than measured on average, and r²SCAN's were the nearer in six.", "HSE06 with spin–orbit coupling isn't set up here for magnets.", "Spin–orbit coupling, which is left out, may change this gap.", "An atomic sphere holds only a third to three quarters of a 4d or 5d ion's spin.", "The remaining notes are on the crystal's structure and ground state.", "The ground state's two gaps alone don't show whether spin–orbit coupling has inverted the bands.", "r²SCAN can choose the wrong magnetic order, or give one to a crystal that really has none."], "caution": "Some of these results are doubtful; see the notes after them.", "values": {"band_gap_eV": 1.39, "gap_type": "direct", "least_direct_gap_eV": 1.39, "band_gap_with_spin_orbit_eV": null, "sizes_of_the_largest_moments_within_atomic_spheres_μB": {"Ir": 0.43, "O": 0.14}}, "structure": {"cell": {"a": 11.945, "b": 6.435, "c": 5.459, "beta": 110.43}, "sites": [["Ba", "4i", 0.2837, 0, 0.8267], ["Ir", "2a", 0, 0, 0], ["Ir", "4h", 0, 0.2538, 0.5], ["O", "4i", 0.0864, 0, 0.4049], ["O", "4i", 0.4036, 0, 0.5237], ["O", "8j", 0.0894, 0.2153, 0.8799]], "relaxed_in": "r²SCAN", "starting_structure": "a calculated one from the Alexandria database"}, "ground_state": {"method": "r²SCAN", "program": "The DFT code, and the DFT code for spin–orbit coupling, in r²SCAN's locally collinear form", "energy_above_hull_meV_per_atom": 42, "band_gap_eV": 0.27, "band_gap_with_spin_orbit_eV": 0.18, "magnetic_order": "antiferromagnetic"}, "notes_on_the_results": {"notes": ["HSE06 can hold up moments and open a false gap in a compound of a 4d or 5d metal that is really a metal, as many ruthenates and molybdates are.", "The remaining notes are on the crystal's structure and ground state.", "In its magnetic order, a distortion strains the crystal by up to 1.8% and shifts atoms by up to 0.08 Å, which is averaged out in the structure that is given.", "The two runs' gaps are 0.18 eV with the coupling and 0.28 eV without it. The gap with the coupling is given as it stands, so its difference from the ground state's own gap includes the change of PAW data. The spins' common axis was held where it started, and another may be lower in energy.", "With spin–orbit coupling, Ir's spin density can point many ways within each atom, and r²SCAN has no unique form for that. The run with it takes the locally collinear form, which follows the spin's direction at each point. The gap and Ir's spin can depend strongly on that choice, and on the code. The projected form, which is the DFT code's default and takes only the spin along one axis, tends to give narrower gaps, and the multicollinear form wider ones. None is known to be the most accurate."]}, "run_times": {"this_property": ["HSE06 single point with band energies, 2 runs (26 atoms, 24 k-points, spin-polarised): 77 s (bands at 4 k-points) and 94 s (bands at 7 k-points) on 16 vCPUs (AMD EPYC)."]}}